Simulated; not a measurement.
{"formula": "LaNiRuSi2", "space_group": "I-4m2", "property": "surface energy and work function", "of": {"face": "(1 0 1)", "terminations": ["Ni, with Si at 0.44 Å beneath it as cut", "La, with Ru at 0.94 Å beneath it as cut"]}, "method": {"name": "r²SCAN on a slab", "program": "dft", "known_error": "In our r²SCAN tests, work functions were 0.2 eV too low on average and up to 0.7 (37 faces of 16 crystals), and five elements' mean surface energies within 21% of measurement; compounds' are untested."}, "notes": ["The slab has no spin, so any moment that Ni would take up at the face is left out.", "The surface stress is rough: in our test on one face of a metal, it went from 0.8 to 1.9 N/m with the mesh and the thickness.", "The cut breaks 17.7 La–Si (3.18 Å), 13.2 La–Ni (3.31 Å), 8.8 Ni–Ru (2.85 Å), 4.4 La–La (4.04 Å), 4.4 La–Ru (3.31 Å), 4.4 Ni–Si (2.36 Å) and 4.4 Ru–Si (2.36 Å) bonds per nm², for the two new faces together.", "The slab's two sides differ, so its energy and stress are their means, and any pair of numbers is in the order of the terminations.", "The slab is bare and stoichiometric. A learned potential (PET-OMat) chose its cut and starting positions, from which r²SCAN relaxed it, with its middle held. A reconstruction may have been missed, and no other thickness was tried."], "structure": {"cell": {"a": 4.035, "c": 10.475}, "sites": [["La", "2a", 0, 0, 0], ["Ni", "2c", 0, 0.5, 0.25], ["Ru", "2d", 0, 0.5, 0.75], ["Si", "4e", 0, 0, 0.3661]], "relaxed_in": "r²SCAN", "starting_structure": "a calculated one from the Alexandria database", "slab": {"atoms": 20, "thickness_A": 15.1, "surface_cell": {"a": 4.04, "b": 5.96, "gamma": 109.8}}}, "values": {"mean_surface_energy_J_per_m2": 1.72, "work_function_eV": [4.97, 2.12], "mean_tensile_surface_stress_averaged_over_directions_N_per_m": 1.4, "outer_atoms_move_out_from_slab_middle_A": [{"Ni": -0.41}, {"La": -0.05}]}, "ground_state": {"method": "r²SCAN", "program": "dft", "energy_above_hull_meV_per_atom": 36, "magnetic_order": "none"}, "notes_on_the_results": {"notes": ["Another cut of this face gives 1.68 J/m², as the mean of its two sides."]}, "run_times": {"this_property": ["The learned potential PET-OMat, first guess at the structure, which DFT may not use (5 atoms): 7 s on 4 vCPUs (Intel Xeon).", "The learned potential PET-OMat, screening and relaxations of candidate slabs, 3 runs (at most 112 atoms): from 25 s (1 face) to 2.6 min (12 faces) on 16 vCPUs, summing to 4.0 min.", "r²SCAN relaxation in a fixed cell, 6 runs (cell with vacuum): from 32 s (15 atoms, 81 k-points, 5 steps) to 2.2 min (30 atoms, 45 k-points, 5 steps) on 16 vCPUs (Intel Xeon), summing to 8.5 min.", "r²SCAN single point, 8 runs: from 40 s (15 atoms, 196 k-points, cell with vacuum) to 2.0 min (30 atoms, 98 k-points, cell with vacuum) on 16 vCPUs (Intel Xeon), summing to 9.7 min.", "r²SCAN single point, 3 runs (5 atoms): from 82 s (2,548 k-points) to 2.9 min (2,450 k-points) on 4 vCPUs (Intel Xeon), summing to 6.5 min.", "Together these used 6.4 vCPU-hours.", "These runs were for 6 cuts of its faces together."]}}